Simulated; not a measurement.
{"formula": "Cs2V3MoF12", "space_group": "R-3m", "property": "Bader charges", "method": {"name": "r²SCAN+U (U = 1 eV on V and 2.7 eV on Mo), with Bader's analysis of the density", "program": "our DFT code", "known_error": "In our tests on over 100 crystals, our DFT code's and VASP's mean charges of an element differed by 0.01 e in the median, and by about 0.3 e at most, in perchlorates, where our DFT code's match a calculation with all the electrons."}, "notes": ["A Bader charge is not an oxidation state: in a salt it's usually smaller, and in an alloy it also counts how the atoms share the space.", "Our own script averages the atoms' charges, and gives any maximum of the density on a bond between two like atoms of a non-metal or metalloid to those atoms.", "Electrons between the atoms, as in an electride, count as an atom's unless the density has a maximum there.", "The remaining notes are on the crystal's structure and ground state.", "r²SCAN+U can choose the wrong magnetic order, or give one to a crystal that really has none."], "caution": "The crystal's structure or ground state is in some doubt; see the notes after the results.", "values": {"mean_charges_e": {"Cs": 0.95, "V": 1.81, "Mo": 2.17, "F": -0.79}, "mean_basin_volumes_Å3": {"Cs": 39.5, "V": 9.2, "Mo": 12.8, "F": 15.1}}, "structure": {"cell": {"a": 7.487, "c": 18.557}, "sites": [["Cs", "6c", 0, 0, 0.3805], ["V", "9d", 0.5, 0, 0.5], ["Mo", "3a", 0, 0, 0], ["F", "18h", 0.1283, 0.8717, 0.1884], ["F", "18h", 0.1352, 0.8648, 0.9417]], "relaxed_in": "r²SCAN+U (U = 1 eV on V and 2.7 eV on Mo)", "starting_structure": "a calculated one from the Alexandria database"}, "ground_state": {"method": "r²SCAN+U", "program": "our DFT code", "energy_above_hull_meV_per_atom": 0, "magnetic_order": "ferromagnetic", "kind_of_order_is_decided_in_this_method": false}, "notes_on_the_results": {"notes": ["The remaining notes are on the crystal's structure and ground state.", "The lowest calculated mixture of competing phases rests on the fitted energy of Mo, with which that metal's compounds are usually off by 0.1 eV for each of its atoms, and seldom by over 0.3. Alloys and other metal-rich compounds of Mo are left out in r²SCAN+U, and one of them might lower the mixture.", "The magnetic order is undecided, since the lowest states are too close to rank with confidence.", "The crystal comes out as a metal with its U, which suits insulators: a U favours moments, and an order of charges or orbitals that would open a gap can be missed."]}, "run_times": {"this_property": ["Our DFT code, r²SCAN+U single point with Bader charges (18 atoms, 400 k-points, spin-polarised): 74 s on 16 vCPUs (Intel Xeon)."]}}